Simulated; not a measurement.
{"film": "amorphous Ga–Zn oxide (Ga:Zn = 1:5)", "defect": "one H in an oxygen vacancy", "method": "Plane-wave PAW DFT in VASP 6.6.1, with the potentials In_d, Ga_d_GW, Zn, O and H, at 450 eV, in a periodic amorphous cell of about 72 metal atoms, made self-consistent at the one k-point (¼, ¼, ¼). Each run begins with a rough one in PBEsol, which in a charged cell gives a BRMIX warning, as it starts from neutral atoms. Every run is a single point at a structure that r²SCAN relaxed in our DFT code, in a cell that a learned potential had quenched. A defect's structure is a minimum from a search about one site. It needn't be the lowest there, nor its charge the stable one. The cell has one defect for about 100 O, and a uniform background cancels any charge. Its O are matched to the perfect film's by the least movement, which also names any vacant site, and a distance from the defect is from the nearest of that site and its H. r²SCAN and LAK are meta-GGAs, and HSE06 is a screened hybrid. A quadrupole coupling, as NMR sees it, is C_Q = eQV_zz/h, where V_zz is the largest principal value in size of the electric field gradient at the nucleus, with the atoms at rest and no spin. η is that tensor's asymmetry, from 0 to 1, and near 1 the sign of C_Q means little. Q is 2.85783 for ²H, −25.58 for ¹⁷O, 772 for ¹¹⁵In, 107 for ⁷¹Ga and 122 for ⁶⁷Zn, in mb (Pyykkö, Mol. Phys. 116, 1328, 2018), the last good to 8%. The cores are frozen, so their polarisation is left out. The atoms described are any H, any hydroxyl's O, the nearest metal to any H on metal and, where electrons are trapped, the nearby metal or pair of metals whose spheres gain most s electrons in r²SCAN. Beside an H, those must also match the metals that hold the electrons in our DFT code. If that leaves no O or no metal, the most changed one is added, which is that within 4 Å whose 1s level the defect moves most, up or down. In, Ga and Zn count as bonded to O within 2.65, 2.35 and 2.5 Å, and to H within 2.45, 2.2 and 2.25, and H to O within 1.3.", "film's_making": "The film is modelled by 7 cubic, periodic and stoichiometric cells of 150 atoms, with no surface and no hydrogen of their own. A learned potential cooled each from a melt, at 30 K/ps from 1,900 to 700 K, at no pressure. Most compositions were cooled more slowly, but those like this one then tend to crystallise. 1 more of this film's cells was dropped for beginning to crystallise. r²SCAN relaxed the cells to zero pressure, though a cube keeps a shear stress of about 1 GPa, and aged them: it put a vacancy (neutral, and +2) or a proton at each O, or a hydride beside each metal atom, relaxed, undid that and relaxed again, and kept any form that was over 0.04 eV lower with no O–O or metal–metal bond. A wider search can still find lower ones. A sputtered or ALD film isn't made so, and its structure may differ.", "known_errors": "Against PySCF's r²SCAN with all electrons in 11 small molecules, the gradients at In, Ga and Zn were on average 10 to 12% too small with the usual potentials, and 2 to 4% with semicore ones, which free the next s and p shells. With either they were about 4% too small at O, and 3% too large at H. In four cells of amorphous InGaZnO₄, semicore potentials raised In's by 10%, Ga's by 9% and Zn's by 4%. No value here is corrected for that. In five defects' cells with the usual potentials, a cutoff of 600 eV or four k-points moved an element's in r²SCAN by under 1% on average. No larger cell was tried, and no second code has repeated a film.", "lab_check": "Against seven measured couplings of Zn, Ga and O in crystalline oxides and hydroxides, r²SCAN's median miss was 20%, which misses our bar of 15%, LAK's 20% and HSE06's 18%. r²SCAN's were 20 to 26% too small at three Ga, 43% at the one Zn, and up to 17% too large at three O. With semicore potentials, which we tried afterwards, its median miss was 18%. We found none at In or H, or in a film.", "series": "Quadrupole couplings: single H atoms in oxygen vacancies in amorphous Ga–Zn oxide (Ga:Zn = 1:5)", "cell": {"name": "cell 6, site 113", "atoms_with_no_defect": "Ga12 Zn60 O78", "side_Å": 12.24, "film's_density_g/cm³": 5.27}, "charge": "+1", "hydrogen_is": "H on metal", "metals_about_the_vacant_site_in_the_perfect_film": "GaZn3", "atoms_within_4_Å_of_the_defect_or_described_below,_by_their_numbers_in_this_cell,_xyz_in_Å": "the vacant site: -0.90 -1.19 -0.49; H 149: 0.00 0.00 0.00; O 110: -0.88 -2.62 -0.01; Ga 0: -1.31 0.73 -0.58; Zn 52: -0.08 -1.28 1.23; Zn 53: -2.71 -1.97 -0.65; O 79: -2.87 -0.15 -0.12; Zn 58: 0.29 -3.03 -1.41; O 123: 0.89 0.16 2.43; O 137: -0.96 0.62 -2.39; Zn 27: 2.44 -1.26 -0.59; Zn 33: 1.72 1.67 1.54; O 108: 2.79 0.39 0.44; O 115: -1.46 2.47 -0.10; O 93: 1.70 -2.22 1.00; O 97: 1.46 -1.82 -2.31; Zn 35: 0.32 -0.48 -3.24; O 94: -1.39 -1.11 2.69; Zn 64: -1.82 -3.87 1.16; O 102: -3.06 -2.99 -2.24; O 74: -3.50 -2.74 0.97; Zn 46: 2.54 -0.92 2.18; Zn 45: -3.31 -1.32 2.27; O 117: -0.79 -4.37 -2.42; Ga 1: -0.53 0.35 3.69; O 139: 1.33 3.40 0.88; Ga 11: -1.81 -3.24 -3.58; O 119: -0.95 -1.75 -4.32; Zn 32: -0.83 3.44 -1.65; Zn 13: -2.10 2.81 1.75; O 128: 1.07 2.91 -2.43", "nuclei": [{"nucleus": "²H of atom 149", "is": "an H on metal", "neighbours_(and_how_many_O_each_metal_has)": "Ga at 1.61 Å (3 O), Zn at 1.78 Å (4 O); nearest O at 2.60 and 2.65 Å", "C_Q_MHz": {"r²SCAN": 0.071, "LAK": 0.074, "HSE06": 0.072}, "η": {"r²SCAN": 0.33, "LAK": 0.32, "HSE06": 0.34}}, {"nucleus": "¹⁷O of atom 115", "is": "the most changed O within 4 Å", "neighbours_(and_how_many_O_each_metal_has)": "Ga at 1.81 Å (3 O), Zn at 1.93 Å (4 O), Zn at 1.98 Å (4 O)", "from_the_defect_Å": 2.87, "in_the_perfect_film": "Ga at 1.86 Å (4 O), Zn at 2.02 Å (4 O), Zn at 2.11 Å (4 O), Zn at 2.14 Å (4 O)", "moved_from_there_Å": 0.64, "in_the_perfect_film_in_r²SCAN": {"C_Q_MHz": -1.58, "η": 0.08}, "C_Q_MHz": {"r²SCAN": 5.08, "LAK": 4.75, "HSE06": 5.31}, "η": {"r²SCAN": 0.13, "LAK": 0.13, "HSE06": 0.1}}, {"nucleus": "⁷¹Ga of atom 0", "is": "the nearest metal to an H on metal", "neighbours": "O at 1.81, 1.84 and 1.85 Å; H at 1.61 Å; nearest metal Zn at 2.95 Å", "from_the_defect_Å": 1.61, "in_the_perfect_film": "O at 1.81, 1.86, 1.86 and 1.87 Å; nearest metal Zn at 2.73 Å", "moved_from_there_Å": 0.45, "in_the_perfect_film_in_r²SCAN": {"C_Q_MHz": 12.9, "η": 0.69}, "C_Q_MHz": {"r²SCAN": -7.8, "LAK": -7.8, "HSE06": -8.3}, "η": {"r²SCAN": 0.97, "LAK": 0.95, "HSE06": 0.95}}], "other_atoms_within_4_Å": {"columns": "the atom (and its neighbours), its distance from the defect in Å, C_Q in MHz in the perfect film in r²SCAN, the same here in r²SCAN, LAK and HSE06, and η here in r²SCAN", "rows": ["O 110 (Zn4) 1.51 3.09 -2.30 -2.23 -2.36 0.63", "Zn 52 (4 O and 1 H, was 4 O) 1.78 21.5 21.2 21.4 21.2 0.44", "Zn 53 (4 O) 1.98 19.7 -19.7 -19.8 -20.4 0.98", "O 79 (GaZn2, was Ga2Zn2) 2.26 -1.91 3.81 3.55 3.97 0.51", "Zn 58 (3 O, was 4 O) 2.38 29.8 46.6 47.5 47.2 0.48", "O 123 (GaZn3) 2.60 2.18 3.38 3.28 3.44 0.23", "O 137 (GaZn2) 2.62 4.29 5.20 4.85 5.40 0.31", "Zn 27 (4 O) 2.81 -18.4 16.8 17.2 17.3 0.86", "Zn 33 (4 O) 2.85 18.0 -27.8 -28.1 -29.1 0.63", "O 108 (Zn4) 2.85 2.52 -3.22 -3.07 -3.29 0.90", "O 93 (Zn4) 2.97 -1.53 1.43 1.42 1.46 0.91", "O 97 (Zn4) 3.05 -2.00 -1.80 -1.74 -1.85 0.54", "Zn 35 (4 O) 3.09 19.0 19.2 19.5 19.7 0.78", "O 94 (GaZn3) 3.21 2.43 -1.73 -1.65 1.78 0.94", "Zn 64 (4 O) 3.28 11.0 -19.2 -19.5 -20.1 0.79", "O 102 (GaZn3) 3.31 -3.14 -3.31 -3.13 -3.46 0.95", "O 74 (Zn4) 3.36 -0.97 -1.20 -1.12 -1.22 0.75", "Zn 46 (4 O) 3.47 24.4 -30.0 -30.3 -31.4 0.95", "Zn 45 (4 O) 3.66 20.3 24.0 24.7 24.8 0.33", "O 117 (Ga2Zn2) 3.73 3.74 4.23 4.12 4.29 0.35", "Ga 1 (5 O) 3.75 3.8 9.1 9.1 9.3 0.52", "O 139 (GaZn2) 3.76 4.20 5.26 4.96 5.42 0.39", "Ga 11 (4 O) 3.82 18.4 18.6 18.6 19.4 0.43", "O 119 (GaZn3) 3.87 -2.83 2.83 2.74 2.92 0.86", "Zn 32 (4 O) 3.90 -18.7 21.3 21.6 21.7 0.23", "Zn 13 (4 O) 3.92 -18.2 13.8 14.1 14.2 0.82", "O 128 (Zn4) 3.94 -1.88 2.22 2.13 2.26 0.65"]}, "run_times": ["r²SCAN ground state, with core levels and field gradients, in VASP, 2 runs (150 atoms): 274 to 452 s each on 16 vCPUs (AMD EPYC).", "LAK ground state, with core levels and field gradients, in VASP (150 atoms): 588 s on 16 vCPUs (AMD EPYC).", "HSE06 ground state, with core levels and field gradients, in VASP (150 atoms): 2,274 s on 16 vCPUs (AMD EPYC)."]}